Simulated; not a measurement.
{"formula": "NbCoRu2", "space_group": "Amm2", "property": "plasma frequency and Fermi velocity", "method": {"name": "r²SCAN", "program": "The DFT code and BoltzTraP2 26.3.1", "known_error": "In our tests on 28 metals, its plasma frequencies missed the measured ones by 13% in the median and were mostly too high, most of all in the magnets Fe and FeSn, at 1.7 and 2.6 times the measured."}, "notes": ["BoltzTraP2 interpolated the bands from 2796 irreducible k-points. The sums over the Fermi surface are at 300 K, without spin–orbit coupling. The plasma frequency is Drude's, unscreened. All electrons are taken to have one mean free path λ, which isn't calculated. Correlations that make electrons heavier are left out.", "These are the figures of the magnetic order that is given, and can change much with that order.", "The remaining notes are on the crystal's structure and ground state.", "r²SCAN puts the magnetic metals Cr, Fe and Co too low in energy beside many of their compounds, so one that has been made can seem unstable, most of all where that element is among its competing phases.", "r²SCAN can give a metal moments that are too large, or that the real one lacks, and can choose the wrong order."], "values": {"plasma_frequency_eV": 3.27, "rms_fermi_velocity_1e5_m_per_s": 2.23, "resistivity_times_mean_free_path_1e-16_ohm_m2": 11.5, "lowest_plasma_frequency_eV": 2.77, "highest_plasma_frequency_eV": 3.68, "resistivity_times_mean_free_path_along_best_axis_1e-16_ohm_m2": 9.36, "resistivity_times_mean_free_path_along_worst_axis_1e-16_ohm_m2": 17.4}, "structure": {"cell": {"a": 4.328, "b": 5.493, "c": 9.363}, "sites": [["Nb", "2a", 0, 0, 0], ["Nb", "2b", 0.5, 0, 0.3272], ["Co", "4d", 0, 0.241, 0.7536], ["Ru", "2a", 0, 0, 0.5019], ["Ru", "2b", 0.5, 0, 0.8256], ["Ru", "4e", 0.5, 0.2453, 0.5845]], "relaxed_in": "r²SCAN", "starting_structure": "a calculated one, made by putting other elements into a structure from the Materials Project or the Crystallography Open Database and relaxing it with the learned potential PET-OMat"}, "ground_state": {"method": "r²SCAN", "program": "dft", "energy_above_hull_meV_per_atom": 112, "magnetic_order": "antiferromagnetic"}, "notes_on_the_results": {"notes": ["The plasma frequency is 3.68 eV along b, 3.30 along a and 2.77 along c, with a root mean square of 3.27. On their own k-mesh, these sums have 1.15 states per eV and atom at the Fermi level.", "The resistivity times λ is 9.36 × 10⁻¹⁶ Ω m² along b, 10.4 along a and 17.4 along c, with a harmonic mean of 11.5."]}, "run_times": {"this_property": ["r²SCAN single point with band energies, 21 runs (16 atoms, 392 k-points, spin-polarised): from 60 s (bands at 72 k-points) to 2.3 min (bands at 311 k-points) on 16 vCPUs (AMD EPYC), summing to 38 min.", "BoltzTraP2, band interpolation and Boltzmann transport, 5 runs (16 atoms): from 4 s (28 bands, 72 irreducible k-points) to 50 s (30 bands, 2,796 irreducible k-points) on 4 vCPUs (Intel Xeon), summing to 78 s.", "Together these used 10 vCPU-hours."]}}